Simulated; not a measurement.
{"formula": "La2Zn2SbAsO2", "space_group": "P4mm", "property": "lattice thermal conductivity", "of": {"temperature_K": 300}, "method": {"name": "the phonons' Boltzmann equation with three-phonon, four-phonon and isotope scattering, and wave-like tunnelling between branches, on forces from r²SCAN", "program": "The DFT code, phono3py 4.13 and FourPhonon 1.3, with our own scripts for the force constants", "known_error": "In our test of r²SCAN near 300 K on 44 crystals that are bonded in three dimensions, it lay typically 13% above single crystals' measured values and 50% above polycrystals', and one in ten was off by a factor of 2."}, "notes": ["Sb and As are ordered here on sites with like surroundings, over which a real sample may mix them at random. The conductivity is the ordered model's. Scattering by disorder is left out, so the disordered alloy's may be several times lower, above all where it mixes unlike masses.", "The conductivity is a mean over directions, for the perfect lattice as it is at 0 K, whether or not that survives to this temperature.", "The force constants were fitted to the forces in 140 randomly displaced supercells, with Born charges found by perturbation theory with r²SCAN.", "The strongest bonds set the cubic forces' share, which says little of a loosely held atom.", "The carriers' medians are weighted by the heat that each mode carries, and that of the free path needn't be the product of the other two. These medians follow whichever modes still carry the heat, so more scattering can raise them.", "The carriers' speed along a direction is only its part that way, and the figures that name no direction are of the mean.", "Branches are counted from the lowest at each wavevector.", "The phonons' mesh has 1,183 wavevectors, and a listed mode's share of the heat is that of all its equivalent wavevectors together. The modes nearest Γ also stand for the longer waves that the mesh misses, so their shares, and those of the lowest frequencies, depend on the mesh.", "Tunnelling between branches is in the conductivity, and is left out of the shares of the heat and of the medians.", "An element's sites are numbered in the order in which the structure lists them.", "Wavevectors q are in the reciprocal axes of the conventional cell.", "The values leave out spin–orbit coupling.", "The remaining notes are on the crystal's structure and ground state.", "The ground state's two gaps alone don't show whether spin–orbit coupling has inverted the bands.", "With spin–orbit coupling a gap in r²SCAN is usually too narrow, unless the bands are inverted, so it needn't be nearer the real one than the gap without."], "caution": "The crystal's structure or ground state is in some doubt; see the notes after the results.", "values": {"conductivity_W_per_m_K": 4.4, "conductivity_by_axis_W_per_m_K": {"a": 5.5, "b": 5.5, "c": 2.2}, "isotopically_pure_conductivity_W_per_m_K": 4.4, "conductivity_in_100_nm_grains_W_per_m_K": 3.0, "conductivity_by_axis_within_one_100_nm_grain_W_per_m_K": {"a": 4.0, "b": 4.0, "c": 1.2}, "frequency_below_which_heat_is_carried_in_100_nm_grains_cm-1": {"50%": 66, "90%": 332}, "percent_of_heat_by_the_lowest_three_branches_in_100_nm_grains": 49, "lattice_thermal_diffusivity_mm2_per_s": 2.3, "isochoric_heat_capacity_MJ_per_m3_K": 1.88, "heat_carriers": {"median_free_path_nm": 21, "median_speed_km_per_s": 2.2, "median_lifetime_ps": 11, "percent_of_heat_capacity_that_carries_half_the_heat": 1.8}, "heat_carriers_along_the_best_direction": {"median_speed_km_per_s": 1.8, "median_lifetime_ps": 9.3, "percent_of_heat_capacity_that_carries_half_the_heat": 1.6}, "heat_carriers_along_the_worst_direction": {"median_speed_km_per_s": 1.6, "median_lifetime_ps": 31, "percent_of_heat_capacity_that_carries_half_the_heat": 0.18}, "frequency_below_which_heat_is_carried_cm-1": {"50%": 51, "90%": 314}, "percent_of_heat_by_frequency_cm-1": {"0 to 50": 49, "50 to 100": 32, "100 to 150": 3, "150 to 200": 2, "200 to 250": 0, "250 to 300": 2, "300 to 350": 7, "350 to 400": 3, "over 400": 2}, "percent_of_heat_by_branch": {"1": 15, "2": 21, "3": 28, "4": 5, "5": 7, "6": 4, "7 to 24": 22}, "modes_that_carry_the_most_heat": [{"branch": 3, "at": "q = (1/13, 0, 0)", "equivalent_wavevectors": 4, "frequency_cm-1": 30, "speed_km_per_s": 4.7, "lifetime_ps": 80, "percent_of_heat": 7.2}, {"branch": 3, "at": "q = (0, 0, 1/7)", "equivalent_wavevectors": 2, "frequency_cm-1": 19, "speed_km_per_s": 3.7, "lifetime_ps": 170, "percent_of_heat": 3.7}, {"branch": 3, "at": "q = (1/13, 0, 1/7)", "equivalent_wavevectors": 8, "frequency_cm-1": 34, "speed_km_per_s": 4.3, "lifetime_ps": 28, "percent_of_heat": 3.3}, {"branch": 2, "at": "q = (1/13, 0, 1/7)", "equivalent_wavevectors": 8, "frequency_cm-1": 18, "speed_km_per_s": 2.2, "lifetime_ps": 97, "percent_of_heat": 3.0}, {"branch": 2, "at": "q = (1/13, 1/13, 0)", "equivalent_wavevectors": 4, "frequency_cm-1": 26, "speed_km_per_s": 2.8, "lifetime_ps": 77, "percent_of_heat": 2.1}, {"branch": 2, "at": "q = (1/13, 0, 0)", "equivalent_wavevectors": 4, "frequency_cm-1": 15, "speed_km_per_s": 2.3, "lifetime_ps": 91, "percent_of_heat": 1.9}, {"branch": 2, "at": "q = (1/13, 1/13, 1/7)", "equivalent_wavevectors": 8, "frequency_cm-1": 28, "speed_km_per_s": 2.7, "lifetime_ps": 40, "percent_of_heat": 1.7}, {"branch": 3, "at": "q = (1/13, 1/13, 0)", "equivalent_wavevectors": 4, "frequency_cm-1": 38, "speed_km_per_s": 3.8, "lifetime_ps": 33, "percent_of_heat": 1.7}], "heat_capacity_weighted_anharmonic_linewidth_percent_of_frequency": 2.4, "cubic_forces_at_classical_thermal_displacements_percent_of_harmonic": 18, "four_phonon_percent_of_heat_carrying_phonons_scattering": 8, "tunnelling_percent_of_conductivity": 3}, "structure": {"cell": {"a": 4.158, "c": 9.367}, "sites": [["La", "1a", 0, 0, 0], ["La", "1b", 0.5, 0.5, 0.2537], ["Zn", "2c", 0.5, 0, 0.6485], ["Sb", "1a", 0, 0, 0.4647], ["As", "1b", 0.5, 0.5, 0.8113], ["O", "2c", 0.5, 0, 0.1279]], "relaxed_in": "r²SCAN", "starting_structure": "a calculated one from the Open Quantum Materials Database"}, "ground_state": {"method": "r²SCAN", "program": "dft", "energy_above_hull_meV_per_atom": 7, "magnetic_order": "none"}, "notes_on_the_results": {"notes": ["The conductivity would be 9% higher without four-phonon scattering, and 2% lower in the relaxation-time approximation.", "Our own correction for the longest sound waves, which phono3py's mesh samples poorly, gives 11% of the conductivity.", "The grains' walls are taken to scatter every phonon. The conductivity in grains includes 0.15 W/(m K) of tunnelling, which was calculated again with the walls' scattering added to the modes' widths. The values by axis within one grain include tunnelling.", "Tunnelling isn't calculated again for the mean values without four-phonon scattering and with one isotope of each element, but is held at 0.15 W/(m K).", "By the fitted force constants, the lowest optical mode at Γ is 58 cm⁻¹, moving the atoms mostly perpendicular to c, with 45% of its kinetic energy on La (24% on La1 and 21% on La2), 33% on Zn and 11% on As; and the lowest mode of the waves that double the cell, at Z, is 27 cm⁻¹, moving the atoms mostly perpendicular to c, with 74% of its kinetic energy on La (37% on La2 and 37% on La1) and 14% on Sb. Under 40 cm⁻¹ the fit can be off by tens of cm⁻¹, and can hide a weak instability. A mode can be low because its atoms are heavy, so these shares needn't show which atom is held most loosely.", "A separate calculation of its harmonic spectrum, by frozen waves, found no imaginary mode at its own wavevectors.", "The remaining notes are on the crystal's structure and ground state.", "In r²SCAN, a gap as narrow as this crystal's is often half the real one, or less."]}, "run_times": {"this_property": ["Drawing of randomly displaced supercells: 1 s on 4 vCPUs (AMD EPYC).", "r²SCAN single point, 144 runs: from 11 s (24 atoms, 36 k-points) to 66 s (40 atoms, 3×3×3 k-mesh) on 16 vCPUs, summing to 59 min.", "r²SCAN DFPT permittivity and Born charges with their ground state (8 atoms, 256 k-points, further k-points of its own for the field's response): 57 s on 16 vCPUs (AMD EPYC).", "phono3py and FourPhonon, phonon Boltzmann transport with three-phonon scattering and randomly sampled four-phonon processes, after a fit of force constants to given forces (8 atoms, 1,183 three-phonon q-points): 2.7 min on 16 vCPUs (AMD EPYC).", "Together these used 17 vCPU-hours."]}}